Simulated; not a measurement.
{"formula": "Zr3RuIr2Ga3", "space_group": "P-62m", "property": "plasma frequency and Fermi velocity", "method": {"name": "r²SCAN", "program": "The DFT code and BoltzTraP2 26.3.1", "known_error": "In our tests on 28 metals, its plasma frequencies missed the measured ones by 13% in the median and were mostly too high, most of all in the magnets Fe and FeSn, at 1.7 and 2.6 times the measured."}, "notes": ["BoltzTraP2 interpolated the bands from 777 irreducible k-points. The sums over the Fermi surface are at 300 K, without spin–orbit coupling. The plasma frequency is Drude's, unscreened. All electrons are taken to have one mean free path λ, which isn't calculated. Correlations that make electrons heavier are left out."], "values": {"plasma_frequency_eV": 2.57, "rms_fermi_velocity_1e5_m_per_s": 2.71, "resistivity_times_mean_free_path_1e-16_ohm_m2": 24.4, "lowest_plasma_frequency_eV": 2.14, "highest_plasma_frequency_eV": 2.77, "resistivity_times_mean_free_path_along_best_axis_1e-16_ohm_m2": 21.2, "resistivity_times_mean_free_path_along_worst_axis_1e-16_ohm_m2": 34.9}, "structure": {"cell": {"a": 7.359, "c": 3.242}, "sites": [["Zr", "3f", 0.3873, 0, 0], ["Ru", "1a", 0, 0, 0], ["Ir", "2d", "1/3", "2/3", 0.5], ["Ga", "3g", 0.7239, 0, 0.5]], "relaxed_in": "r²SCAN", "starting_structure": "a calculated one from the Open Quantum Materials Database"}, "ground_state": {"method": "r²SCAN", "program": "dft", "energy_above_hull_meV_per_atom": 0, "magnetic_order": "none"}, "notes_on_the_results": {"notes": ["The plasma frequency is 2.77 eV in the ab plane and 2.14 along c, with a root mean square of 2.57. On their own k-mesh, these sums have 0.58 states per eV and atom at the Fermi level.", "The resistivity times λ is 21.2 × 10⁻¹⁶ Ω m² in the ab plane and 34.9 along c, with a harmonic mean of 24.4."]}, "run_times": {"this_property": ["r²SCAN single point with band energies, 2 runs (9 atoms, 324 k-points): 25 s (bands at 64 k-points) and 25 s (bands at 132 k-points) on 4 vCPUs (AMD EPYC).", "r²SCAN single point with band energies, 5 runs (9 atoms, 324 k-points): from 15 s (bands at 315 k-points) to 25 s (bands at 777 k-points) on 16 vCPUs (AMD EPYC), summing to 96 s.", "BoltzTraP2, band interpolation and Boltzmann transport, 4 runs (9 atoms, 7 bands): from 4 s (64 irreducible k-points) to 9 s (777 irreducible k-points) on 4 vCPUs (AMD EPYC), summing to 21 s.", "Together these used 30 vCPU-minutes."]}}